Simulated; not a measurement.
{"formula": "Hf3ZrO8", "space_group": "P-1", "property": "spin–orbit splittings at the band edges", "method": {"name": "r²SCAN with spin–orbit coupling", "program": "dft", "known_error": "In our tests on 11 semiconductors with no atom heavier than tellurium, r²SCAN's split-off energies were typically 5% under the measured ones (in Carrier and Wei, arXiv:cond-mat/0403409), while its gaps are usually too narrow, and its spin splittings have had only one test against measurement (Sakano et al., arXiv:1205.3005)."}, "notes": ["The bands, and so the gap, were made self-consistent with spin–orbit coupling, with no atom moved.", "The crystal has an inversion, which with time reversal keeps every level twofold, so no band's spins are split.", "Coordinates of k are in the reciprocal axes of the conventional cell.", "The remaining notes are on the crystal's structure and ground state.", "The gap in r²SCAN is typically 20 to 30% too narrow, by our tests."], "values": {"r²SCAN_gap_without_the_coupling_eV": 4.43, "r²SCAN_gap_with_the_coupling_eV": 4.43, "valence_top_at": "Γ", "conduction_bottom_at": "zone-boundary point k = (0.5, 0, 0)", "valence_spin_splitting_meV": 0, "valence_spin_splitting_coefficient_α_eV_Å": 0, "conduction_spin_splitting_meV": 0, "conduction_spin_splitting_coefficient_α_eV_Å": 0}, "structure": {"cell": {"a": 5.124, "b": 5.304, "c": 10.385, "alpha": 89.94, "beta": 89.92, "gamma": 80.54}, "sites": [["Hf", "2i", 0.2232, 0.2082, 0.4791], ["Hf", "2i", 0.2236, 0.2084, 0.9794], ["Hf", "2i", 0.2244, 0.7089, 0.7712], ["Zr", "2i", 0.224, 0.7088, 0.2711], ["O", "2i", 0.0497, 0.9791, 0.1281], ["O", "2i", 0.0504, 0.4769, 0.1206], ["O", "2i", 0.0526, 0.9777, 0.6284], ["O", "2i", 0.0536, 0.4797, 0.6207], ["O", "2i", 0.4289, 0.3458, 0.8335], ["O", "2i", 0.4303, 0.342, 0.3333], ["O", "2i", 0.4306, 0.844, 0.4175], ["O", "2i", 0.4314, 0.8451, 0.9164]], "relaxed_in": "r²SCAN", "starting_structure": "an ordered model of a disordered alloy, made by putting other elements into a structure from the Materials Project or the Crystallography Open Database and relaxing it with the learned potential PET-OMat"}, "ground_state": {"method": "r²SCAN", "program": "dft", "energy_above_hull_meV_per_atom": 0, "magnetic_order": "none"}, "notes_on_the_results": {"notes": ["Without the coupling, neither edge is a threefold level that lies clear of the other bands, so no split-off energy is given."]}, "run_times": {"this_property": ["r²SCAN+SOC single point with band energies (24 atoms, 40 k-points, with a search for the band edges over many further k-points): 33 s on 16 vCPUs (AMD EPYC)."]}}